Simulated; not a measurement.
{"formula": "C6H18N2O10Te2V2", "space_group": "P2_1/c", "property": "effective masses", "method": {"name": "r²SCAN+U+rVV10 without spin–orbit coupling or phonons, as the bare bands' conductivity masses, averaged over each edge's carriers at 300 K", "program": "The DFT code and BoltzTraP2 26.3.1"}, "notes": ["The layers lie in the bc plane.", "A carrier's mass is the harmonic mean over directions.", "The distance to the next band is the least at one k-point, among the states within 0.1 eV of the edge.", "A density-of-states mass gives the effective density of states at 300 K, and can lie under the conductivity mass where a band isn't parabolic.", "Spin–orbit coupling on its heavy atoms can change the masses markedly.", "Values are capped at 50 mₑ. A heavier mass is only rough, and the interpolation's noise can make it far too light.", "Coordinates of k are in the reciprocal axes of the conventional cell.", "The remaining notes are on the crystal's structure and ground state.", "Another structure of this formula may hold other molecules, as an isomer does, and then isn't a form of the same compound.", "In our tests on oxides, the gap in r²SCAN with a U missed measured ones by 0.5 eV on average, and was about as often too wide as too narrow."], "caution": "Some of these results are doubtful; see the notes after them.", "values": {"electron_mass_mₑ": 13, "electron_masses_by_direction_mₑ": {"along c": 6.8, "along b": 12, "normal to the bc plane": "over 50"}, "electron_mass_within_layers_mₑ": 8.8, "electron_density_of_states_mass_mₑ": 13, "effective_density_of_conduction_states_at_300_K_per_cm3": 1.1e+21, "conduction_bottom_at": "zone-boundary point k = (0.5, 0.5, 0)", "distance_to_the_next_conduction_band_eV": 0.0, "hole_mass_mₑ": 6.1, "hole_masses_by_direction_mₑ": {"along b": 3.6, "along c": 4.7, "normal to the bc plane": "over 50"}, "hole_mass_within_layers_mₑ": 4.0, "hole_density_of_states_mass_mₑ": 5.2, "effective_density_of_valence_states_at_300_K_per_cm3": 3e+20, "valence_top_at": "Γ", "distance_to_the_next_valence_band_eV": 0.0}, "structure": {"cell": {"a": 13.027, "b": 5.136, "c": 11.153, "beta": 92.46}, "sites": [["N", "4e", 0.2319, 0.2476, 0.3491], ["H", "4e", 0.0265, 0.6593, 0.1361], ["H", "4e", 0.0412, 0.0825, 0.8008], ["H", "4e", 0.0492, 0.2334, 0.0663], ["H", "4e", 0.117, 0.5277, 0.5079], ["H", "4e", 0.1272, -0.0158, 0.2738], ["H", "4e", 0.1465, 0.5389, 0.9321], ["H", "4e", 0.2256, 0.1228, 0.778], ["H", "4e", 0.2541, 0.1567, 0.9275], ["H", "4e", 0.289, 0.1155, 0.33], ["V", "4e", 0.3352, 0.6652, 0.123], ["C", "4e", 0.0444, 0.2265, 0.8736], ["C", "4e", 0.0465, 0.0878, 0.9943], ["C", "4e", 0.1352, 0.0956, 0.357], ["O", "4e", 0.2246, 0.5167, 0.1277], ["O", "4e", 0.3245, 0.5623, 0.5445], ["O", "4e", 0.34, 0.688, 0.7818], ["O", "4e", 0.3982, 0.0185, 0.4902], ["O", "4e", 0.4625, 0.5101, 0.2023], ["Te", "4e", 0.4595, 0.7323, 0.8847]], "relaxed_in": "r²SCAN+U+rVV10 (U = 1 eV on V)", "starting_structure": "a measured one from the Crystallography Open Database"}, "ground_state": {"method": "r²SCAN+U+rVV10", "program": "dft", "energy_above_hull_meV_per_atom": 162, "magnetic_order": "none"}, "notes_on_the_results": {"notes": ["Electrons, whose edge lies at the zone-boundary point k = (0.5, 0.5, 0): 6.82 mₑ along c, 12.2 along b and over 2500 normal to the bc plane, with a harmonic mean of 13.1. Within the layers the mass runs from 6.82 mₑ along c to 12.2 along b, with a harmonic mean of 8.75. Their density-of-states mass, with all bands and valleys, is 12.6 mₑ. Two bands meet at the edge, to within 5 meV.", "Holes, whose edge lies at Γ: 3.57 mₑ along b, 4.68 along c and over 930 normal to the bc plane, with a harmonic mean of 6.06. Within the layers the mass runs from 3.57 mₑ along b to 4.68 along c, with a harmonic mean of 4.05. Their density-of-states mass, with all bands and valleys, is 5.17 mₑ. At the edge's own wavevector, the next band lies 0.09 eV lower. Among the states within 0.1 eV of the edge, that vertical distance falls to zero.", "The remaining notes are on the crystal's structure and ground state.", "Another structure of this formula, a measured one (COD 4507748) in space group P2_1/c too but with its atoms arranged differently, lies 45 meV per atom above the crystal."], "on_the_method": {"known_error": "We have no test on bands as narrow as its electrons' and holes', whose masses depend strongly on the functional and the U, and whose real carriers often hop as small polarons."}}, "run_times": {"this_property": ["r²SCAN+U+rVV10 single point with band energies, 6 runs (80 atoms, 60 k-points): from 21 s (bands at 1 k-point) to 86 s (bands at 185 k-points) on 16 vCPUs, summing to 5.6 min.", "BoltzTraP2, band interpolation and Boltzmann transport (80 atoms, 12 bands, 383 irreducible k-points): 4 s on 4 vCPUs (AMD EPYC).", "Together these used 90 vCPU-minutes."]}}